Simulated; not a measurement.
{"step": "cyclo[CH2CH2CH2CH2CH2]* → cyclo[CH2CH2CH2CH2CH]* + H*", "face": "Co(0001)", "about": "Part of a network of reactions for the thermal atomic layer deposition of Co on itself. The slab was cut from the crystal at rev-vdW-DF2's lattice (a = 2.478, c = 4.003 Å), and is 6.0 Å thick, with its lowest 50% of atoms held. It's a magnet in rev-vdW-DF2, with up to 1.7 μB on an atom, and the learned potentials that proposed its structures take no spin. In rev-vdW-DF2's tests of this slab with Cl, CO and an adatom, a finer k-mesh than the energies' moved an energy of adsorption by up to 0.02 eV (1.2%), a wider cell (where the site was the same) by 0.01 eV (0.7%), and more held layers by 0.02 eV (0.9%), where the percentages are of those energies' mean size. r²SCAN+rVV10 makes the clean slab a stronger magnet than rev-vdW-DF2 does (1.80 μB an atom against 1.67), and can stand apart on it: counted from CH₄ and H₂, it puts a C atom 0.67 eV higher, against at most 0.13 on the pure metals without spin.", "method": "Plane-wave PAW DFT in our DFT code. rev-vdW-DF2 made the structures and vibrations, from starts that learned potentials proposed, and r²SCAN+rVV10, optB88-vdW and RPBE are single points on those structures. optB88-vdW is close kin to rev-vdW-DF2, so their agreement shows little, and RPBE has no dispersion, so it binds large fragments too weakly. A star marks what is adsorbed. Each fragment is alone in its cell on a clean face, where a film that grows is crowded and rough. Energies are electronic, with no zero-point energy unless they say so. The slab is Co64, with its lowest 32 atoms held, in a cell of 0.85 nm² by 25 Å, with a dipole correction. Its k-mesh is 2×2 shifted for structures and 3×3 shifted for energies, which are extrapolated from a Gaussian smearing of 0.2 eV. Each energy had a search for lower electronic states. rev-vdW-DF2's also tested for a magnet, and the other methods have spin only where it found one. Wavenumbers are with the slab held still, so by the reduced mass the stretch of a bond to one of its atoms is too low, by up to about half where that atom is much the lighter. Reactants and products are each at their lowest found, and apart, from runs that aren't among those timed here. Free molecules and solids were relaxed in rev-vdW-DF2 too, in cells and meshes of their own, and each method has one cutoff for them and the slab. Atoms count as bonded within 1.22 times the sum of their covalent radii plus 0.1 Å, and hollows of different stacking aren't told apart.", "search": "The learned potential PET-MAD began 18 scans and 40 guesses with the bonds half made, and refined the lowest, which it also tried at 24 other places. Another learned potential climbed from 32 copies of the lowest tops. DFT tried 4 of the lowest paths, and a lower one may exist. Moves between sites and conformers are taken to be faster than the step. One calculator jumped between all these structures, which is the likely cause of any warning on its trajectory's energy.", "known_errors": ["Against 15 barriers of small molecules on Ru, Rh, Ir and NiAl, derived from measurements (three are those of functionals that match molecular beams, one of them RPBE), the mean absolute error was 0.41 eV (46% of the mean size) in rev-vdW-DF2, 0.50 (55%) in r²SCAN+rVV10, 0.35 (39%) in optB88-vdW and 0.16 (18%) in RPBE. On average rev-vdW-DF2 put the 7 from the gas 0.56 eV (77%) too low, the 5 splittings on the surface 0.29 eV (31%) too low and the 3 recombinations 0.28 eV (22%) too high. In rev-vdW-DF2, 29 differences between them of over 0.2 eV (0.87 on average) were 58% off, and 86% had the right sign. So rev-vdW-DF2 missed our pass mark (0.2 eV and 25%, with differences under 50% off and 85% right in sign). RPBE met it. Trends between faces are barely tested. No measured case had a halogen, a precursor or a large ligand, or was on Mo or a silicide.", "A random 162 steps were searched again on PET-MAD alone, about three times as hard and from another seed. In rev-vdW-DF2 its top was over 0.1 eV lower (about 14% of a typical barrier) in 24, and that much higher in 11. Only 10 of the lower ones were converged saddles that lead to the products, and those were at most 0.5 eV lower.", "As a test of the program alone, VASP made r²SCAN+rVV10 single points on the same structures for 1099 steps of smaller fragments without spin. Its barriers differed from our DFT code's by a mean 0.004 eV (0.6% of their mean size), and by at most 0.03."], "outcome": "The top is a saddle that was converged on DFT's forces, with a negative curvature along its mode. DFT relaxations from its two sides gave the structures before and after it. Those could stop at 0.05 eV/Å, so either may be a shelf and no true minimum.", "top_above_the_reactants_eV": {"rev-vdW-DF2": 0.83, "r²SCAN+rVV10": 0.91, "optB88-vdW": 0.92, "RPBE": 1.15, "range": "0.32 eV, 34% of their mean size (0.09 eV without RPBE)"}, "top_above_the_free_molecule_eV": {"rev-vdW-DF2": 0.32, "r²SCAN+rVV10": 0.3, "optB88-vdW": 0.32, "RPBE": 1.47, "range": "1.17 eV, 194% of their mean size (0.02 eV without RPBE)", "signs": "agree"}, "reaction_energy_eV": {"rev-vdW-DF2": 0.0, "r²SCAN+rVV10": -0.15, "optB88-vdW": 0.22, "RPBE": 0.64, "range": "0.79 eV, 313% of their mean size (0.37 eV without RPBE)", "signs": "differ"}, "rates": {"about": "By transition-state theory, at kT/h over the highest in free energy of the top and the two sides, with no tunnelling, diffusion or count of equivalent paths. Where two fragments meet, a constant is per site, and is to be multiplied by both coverages. The adsorbate's atoms vibrate harmonically on a rigid slab, with imaginary modes and those under 50 cm⁻¹ raised to that, which understates the entropy of what is loosely bound.", "°C": [200, 300, 400], "forward": {"rev-vdW-DF2_zero_point_change_to_the_top_eV": -0.15, "rev-vdW-DF2_prefactor_over_the_top_at_300_°C_per_s": "8.5e+11", "log10_rate_constant_per_s": {"rev-vdW-DF2": [4.6, 5.9, 6.9], "r²SCAN+rVV10": [3.8, 5.2, 6.3], "optB88-vdW": [3.6, 5.1, 6.2], "RPBE": [1.2, 3.1, 4.5], "range": [3.4, 2.8, 2.4], "range_without_RPBE": [1.0, 0.8, 0.7]}}, "backward": {"rev-vdW-DF2_zero_point_change_to_the_top_eV": 0.02, "rev-vdW-DF2_prefactor_over_the_top_at_300_°C_per_s": "6.9e+13", "log10_rate_constant_per_s": {"rev-vdW-DF2": [4.7, 6.3, 7.5], "r²SCAN+rVV10": [2.2, 4.3, 5.8], "optB88-vdW": [6.1, 7.5, 8.5], "RPBE": [8.1, 9.2, 9.9], "range": [5.9, 4.9, 4.1], "range_without_RPBE": [3.9, 3.2, 2.7]}}, "from_the_gas": {"about": "Of an ideal gas that is trapped at every collision, and then either leaves or takes this step, on 15 sites a nm².", "collisions_per_site_and_s_at_10_Pa": [9600.0, 8800.0, 8100.0], "log10_chance_per_collision": {"rev-vdW-DF2": [-5.9, -5.4, -5.1], "r²SCAN+rVV10": [-5.7, -5.3, -4.9], "optB88-vdW": [-5.9, -5.4, -5.1], "RPBE": [-18.2, -15.6, -13.7], "range": [12.5, 10.3, 8.8], "range_without_RPBE": [0.2, 0.1, 0.2]}}}, "in_rev-vdW-DF2": {"apart": {"cyclo[CH2CH2CH2CH2CH2]*": "no bond to the slab", "cyclo[CH2CH2CH2CH2CH]*": "C to 3 Co; C to 1 Co", "H*": "H to 3 Co"}, "along_the_path": {"before": {"eV_against_the_top_on_the_structures_mesh": -0.81, "parting_C13–H14_Å": 1.12, "bonded": "no bond to the slab"}, "top": {"eV_against_the_top_on_the_structures_mesh": 0.0, "parting_C13–H14_Å": 1.64, "bonded": "C to 1 Co; H to 1 Co"}, "after": {"eV_against_the_top_on_the_structures_mesh": -0.6, "parting_C13–H14_Å": 2.73, "bonded": "C to 2 Co; H to 3 Co; H to 1 Co"}}, "at_the_top": {"bonds_to_the_slab_Å": {"C13–Co(s)": [2.17], "H14–Co(s)": [1.57]}, "own_bonds_Å": {"C1–C4": 1.54, "C4–C7": 1.55, "C7–C10": 1.54, "C1–C13": 1.53, "C10–C13": 1.52}, "bader_charge_e": -0.21, "bader_charges_e": {"C1": 0.03, "C4": 0.02, "C7": 0.02, "C10": 0.03, "C13": -0.15}, "work_function_eV": {"clean": 5.21, "with_it": 4.42}, "d_band_centre_of_the_bonded_atoms_when_clean_eV": -1.39, "moment_of_the_cell_μB": {"clean": 106.89, "with_it": 106.1}, "largest_move_of_a_slab_atom_Å": 0.15, "wavenumbers_cm-1": "851i 46 59 75 116 122 192 206 376 569 613 617 749 788 855 871 876 897 961 982 1029 1029 1123 1135 1167 1170 1231 1252 1258 1291 1292 1403 1416 1429 1446 1678 2884 2890 2892 2906 2913 2917 2928 2983 3000", "structure_Å": "C1 0.00 0.00 3.11; H2 -0.47 -0.83 2.56; H3 -0.63 0.19 4.00; C4 1.46 -0.29 3.53; H5 1.50 -0.77 4.52; H6 1.92 -1.00 2.82; C7 2.19 1.08 3.49; H8 3.00 1.05 2.74; H9 2.66 1.34 4.45; C10 1.13 2.11 3.07; H11 1.55 2.96 2.50; H12 0.64 2.55 3.96; C13 0.08 1.30 2.32; H14 1.10 0.71 1.18; H15 -0.89 1.82 2.21; Co(s) 0.08 1.29 0.14"}}, "notes": ["In RPBE the reactant lies above the free molecule at this structure, so that method's rates here mean little.", "No barrier was sought between the gas and its adsorbed state."], "run_times": ["a search for a fragment's poses with the learned potential PET-MAD (79 atoms): 626 s on 16 vCPUs (Intel Xeon).", "a search for a step's saddles with the learned potential PET-MAD (79 atoms): 897 s on 16 vCPUs (Intel Xeon).", "rev-vdW-DF2 search for a saddle and its ends in our DFT code, with the learned potential PET-MAD choosing the steps, 2 runs (79 atoms): 1,213 to 1,581 s each on 16 vCPUs (AMD EPYC).", "rev-vdW-DF2 relaxation of a slab in our DFT code (64 atoms): 82 s on 16 vCPUs (Intel Xeon).", "rev-vdW-DF2 single point on a slab in our DFT code, with a search for lower electronic states, 3 runs (64 to 79 atoms): 125 to 431 s each on 16 vCPUs (AMD EPYC, Intel Xeon).", "r²SCAN+rVV10 single point on a slab in our DFT code, with a search for lower electronic states, 2 runs (64 to 79 atoms): 301 to 491 s each on 16 vCPUs (AMD EPYC, Intel Xeon).", "optB88-vdW single point on a slab in our DFT code, with a search for lower electronic states, 2 runs (64 to 79 atoms): 136 to 216 s each on 16 vCPUs (AMD EPYC).", "RPBE single point on a slab in our DFT code, with a search for lower electronic states, 2 runs (64 to 79 atoms): 103 to 222 s each on 16 vCPUs (AMD EPYC).", "searches for saddles and their ends with a learned potential, and not DFT (79 atoms): 17 s on one shared H100.", "rev-vdW-DF2 force constants of an adsorbate by finite differences in our DFT code, 3 runs (79 atoms): 633 to 1,804 s each on 16 vCPUs (AMD EPYC, Intel Xeon)."]}